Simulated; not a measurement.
{"formula": "KNaAl2O(AsO4)2", "space_group": "Pnma", "property": "phonon spectrum", "method": {"name": "harmonic phonons by finite displacements in r²SCAN", "program": "The DFT code for the forces and phonopy 4.13 for the interpolation, with our own scripts for the force constants and sums", "known_error": "In our tests of r²SCAN on insulators without moments, the highest optical frequency at Γ, without any longitudinal shift, was typically 1.3% from the measured one (91 crystals) and the entropy at 298 K 1.2% (62), with nine in ten within about 6 and 4%, but one soft polar mode was 30% too low."}, "notes": ["The force constants are from frozen waves at 8 distinct wavevectors, on a superlattice that is at least 11 Å across.", "The LO–TO splitting is from Born charges and ε∞ found by perturbation theory with r²SCAN.", "The optical frequencies at Γ are without the shift of the longitudinal modes.", "The sums over the modes are given whether or not the crystal survives to each temperature, and leave out anharmonicity and thermal expansion.", "An instability between the calculated wavevectors could be missed, as could a weak one to a uniform strain.", "The Debye temperature is that of a Debye spectrum with the same mean frequency, and can lie far from the usual one, which rests on the sound waves.", "The dispersion's lines are in the reciprocal axes of the conventional cell, and run from Γ up to the wave that doubles the primitive cell. A point with * is interpolated, which is least sure for the lowest branches, and can make a real mode imaginary. At ζ = 0 the longitudinal modes have their shift for that direction. Only the lowest and the highest modes are listed, and … stands for the rest.", "Wavevectors q are in the reciprocal axes of the conventional cell.", "The remaining notes are on the crystal's structure and ground state.", "The gap in r²SCAN is typically 20 to 30% too narrow, by our tests."], "values": {"has_imaginary_modes": false, "highest_frequency_cm-1": 969, "optical_frequencies_at_gamma_cm-1": [42, 43, 54, 58, 65, 68, 70, 76, 76, 80, 84, 85, 86, 88, 92, 102, 102, 110, 111, 112, 113, 113, 114, 118, 122, 122, 124, 125, 129, 129, 131, 133, 136, 137, 138, 143, 154, 154, 157, 157, 168, 170, 174, 180, 182, 196, 196, 203, 206, 208, 211, 226, 228, 229, 231, 232, 233, 241, 246, 250, 252, 265, 265, 271, 272, 274, 280, 280, 280, 296, 298, 301, 303, 303, 306, 306, 308, 317, 318, 318, 319, 332, 332, 339, 343, 343, 351, 365, 365, 370, 376, 377, 378, 383, 384, 390, 392, 392, 393, 400, 400, 425, 426, 447, 449, 452, 453, 455, 455, 456, 456, 462, 463, 464, 465, 490, 490, 494, 494, 504, 504, 512, 512, 520, 520, 539, 543, 544, 552, 552, 572, 572, 574, 585, 611, 625, 625, 645, 646, 659, 660, 689, 689, 756, 764, 767, 768, 768, 768, 782, 783, 785, 785, 789, 792, 796, 796, 831, 840, 843, 845, 849, 853, 863, 863, 902, 903, 922, 923, 924, 936, 938, 942, 949, 956, 962, 966], "highest_longitudinal_frequency_at_gamma_cm-1": 969, "frequencies_at_zone_boundary_cm-1": {"q = (0, 0, 1/2)": [27, 27, 28, 28, 46, 46, 59, 59, 64, 64, 78, 78, 82, 82, 87, 87, 89, 89, 102, 102, 112, 112, 113, 113, 116, 116, 117, 117, 120, 120, 123, 123, 129, 129, 137, 137, 141, 141, 148, 148, 157, 157, 167, 167, 175, 175, 186, 186, 194, 194, 206, 206, 208, 208, 228, 228, 231, 231, 236, 236, 241, 241, 252, 252, 265, 265, 273, 273, 277, 277, 281, 281, 297, 297, 302, 302, 306, 306, 306, 306, 317, 317, 319, 319, 332, 332, 343, 343, 350, 350, 365, 365, 373, 373, 377, 377, 383, 383, 392, 392, 392, 392, 400, 400, 426, 426, 448, 448, 452, 452, 455, 455, 456, 456, 462, 462, 464, 464, 490, 490, 494, 494, 504, 504, 512, 512, 521, 521, 542, 542, 552, 552, 572, 572, 575, 575, 612, 612, 625, 625, 646, 646, 660, 660, 689, 689, 764, 764, 767, 767, 768, 768, 783, 783, 785, 785, 791, 791, 796, 796, 841, 841, 848, 848, 854, 854, 863, 863, 902, 902, 924, 924, 936, 936, 944, 944, 958, 958, 968, 968], "q = (0, 1/2, 0)": [41, 41, 71, 71, 75, 75, 78, 78, 84, 84, 93, 93, 99, 99, 102, 102, 104, 104, 107, 107, 118, 118, 120, 120, 122, 122, 125, 125, 128, 128, 137, 137, 138, 138, 142, 142, 163, 163, 166, 166, 183, 183, 188, 188, 196, 196, 201, 201, 206, 206, 209, 209, 231, 231, 233, 233, 239, 239, 240, 240, 241, 241, 244, 244, 252, 252, 252, 252, 280, 280, 284, 284, 290, 290, 290, 290, 306, 306, 307, 307, 315, 315, 317, 317, 338, 338, 340, 340, 355, 355, 356, 356, 387, 387, 387, 387, 411, 411, 411, 411, 422, 422, 425, 425, 435, 435, 437, 437, 448, 448, 451, 451, 462, 462, 467, 467, 479, 479, 484, 484, 495, 495, 496, 496, 516, 516, 516, 516, 527, 527, 528, 528, 531, 531, 536, 536, 618, 618, 620, 620, 646, 646, 647, 647, 723, 723, 725, 725, 776, 776, 777, 777, 803, 803, 803, 803, 820, 820, 831, 831, 834, 834, 838, 838, 863, 863, 871, 871, 918, 918, 921, 921, 930, 930, 932, 932, 937, 937, 940, 940], "q = (0, 1/2, 1/2)": [47, 47, 60, 60, 77, 77, 82, 82, 84, 84, 98, 98, 99, 99, 102, 102, 106, 106, 107, 107, 110, 110, 114, 114, 120, 120, 127, 127, 130, 130, 134, 134, 139, 139, 154, 154, 160, 160, 168, 168, 181, 181, 187, 187, 195, 195, 201, 201, 207, 207, 208, 208, 232, 232, 233, 233, 239, 239, 241, 241, 241, 241, 244, 244, 251, 251, 253, 253, 279, 279, 285, 285, 289, 289, 291, 291, 303, 303, 310, 310, 316, 316, 316, 316, 338, 338, 340, 340, 354, 354, 357, 357, 387, 387, 387, 387, 411, 411, 411, 411, 422, 422, 425, 425, 434, 434, 437, 437, 449, 449, 450, 450, 463, 463, 466, 466, 480, 480, 483, 483, 495, 495, 495, 495, 515, 515, 517, 517, 527, 527, 528, 528, 532, 532, 535, 535, 618, 618, 621, 621, 646, 646, 647, 647, 724, 724, 725, 725, 776, 776, 777, 777, 803, 803, 803, 803, 820, 820, 830, 830, 835, 835, 838, 838, 863, 863, 869, 869, 918, 918, 921, 921, 931, 931, 932, 932, 935, 935, 941, 941], "q = (1/2, 0, 0)": [50, 50, 51, 51, 60, 60, 64, 64, 70, 70, 75, 75, 84, 84, 88, 88, 100, 100, 103, 103, 106, 106, 112, 112, 112, 112, 123, 123, 126, 126, 129, 129, 135, 135, 144, 144, 145, 145, 149, 149, 153, 153, 172, 172, 178, 178, 180, 180, 187, 187, 192, 192, 196, 196, 219, 219, 231, 231, 237, 237, 250, 250, 253, 253, 258, 258, 265, 265, 266, 266, 280, 280, 293, 293, 300, 300, 308, 308, 314, 314, 316, 316, 318, 318, 333, 333, 341, 341, 347, 347, 363, 363, 370, 370, 375, 375, 382, 382, 388, 388, 403, 403, 411, 411, 430, 430, 433, 433, 454, 454, 455, 455, 459, 459, 461, 461, 468, 468, 494, 494, 497, 497, 511, 511, 521, 521, 537, 537, 553, 553, 554, 554, 569, 569, 574, 574, 595, 595, 625, 625, 634, 634, 682, 682, 690, 690, 761, 761, 767, 767, 768, 768, 787, 787, 794, 794, 800, 800, 808, 808, 830, 830, 843, 843, 855, 855, 857, 857, 904, 904, 923, 923, 943, 943, 944, 944, 951, 951, 964, 964], "q = (1/2, 0, 1/2)": [50, 50, 54, 54, 59, 59, 62, 62, 68, 68, 77, 77, 85, 85, 87, 87, 99, 99, 104, 104, 105, 105, 112, 112, 117, 117, 117, 117, 125, 125, 132, 132, 138, 138, 140, 140, 144, 144, 151, 151, 154, 154, 168, 168, 180, 180, 180, 180, 190, 190, 190, 190, 198, 198, 219, 219, 232, 232, 234, 234, 250, 250, 253, 253, 260, 260, 265, 265, 265, 265, 280, 280, 293, 293, 300, 300, 308, 308, 313, 313, 316, 316, 318, 318, 332, 332, 341, 341, 347, 347, 363, 363, 369, 369, 375, 375, 383, 383, 388, 388, 403, 403, 411, 411, 431, 431, 432, 432, 454, 454, 455, 455, 459, 459, 461, 461, 468, 468, 492, 492, 497, 497, 510, 510, 521, 521, 542, 542, 550, 550, 554, 554, 569, 569, 574, 574, 595, 595, 625, 625, 634, 634, 681, 681, 690, 690, 761, 761, 767, 767, 768, 768, 787, 787, 794, 794, 799, 799, 808, 808, 830, 830, 842, 842, 856, 856, 856, 856, 904, 904, 922, 922, 942, 942, 946, 946, 951, 951, 964, 964], "q = (1/2, 1/2, 0)": [59, 59, 59, 59, 74, 74, 74, 74, 90, 90, 90, 90, 98, 98, 98, 98, 104, 104, 104, 104, 114, 114, 114, 114, 130, 130, 130, 130, 136, 136, 136, 136, 138, 138, 138, 138, 168, 168, 168, 168, 189, 189, 189, 189, 199, 199, 199, 199, 208, 208, 208, 208, 218, 218, 218, 218, 238, 238, 238, 238, 245, 245, 245, 245, 254, 254, 254, 254, 283, 283, 283, 283, 302, 302, 302, 302, 306, 306, 306, 306, 319, 319, 319, 319, 342, 342, 342, 342, 356, 356, 356, 356, 378, 378, 378, 378, 408, 408, 408, 408, 411, 411, 411, 411, 429, 429, 429, 429, 452, 452, 452, 452, 460, 460, 460, 460, 474, 474, 474, 474, 497, 497, 497, 497, 523, 523, 523, 523, 532, 532, 532, 532, 565, 565, 565, 565, 595, 595, 595, 595, 650, 650, 650, 650, 732, 732, 732, 732, 777, 777, 777, 777, 799, 799, 799, 799, 824, 824, 824, 824, 832, 832, 832, 832, 864, 864, 864, 864, 923, 923, 923, 923, 934, 934, 934, 934, 938, 938, 938, 938], "q = (1/2, 1/2, 1/2)": [60, 60, 60, 60, 74, 74, 74, 74, 90, 90, 90, 90, 97, 97, 97, 97, 102, 102, 102, 102, 115, 115, 115, 115, 129, 129, 129, 129, 133, 133, 133, 133, 145, 145, 145, 145, 162, 162, 162, 162, 192, 192, 192, 192, 199, 199, 199, 199, 206, 206, 206, 206, 217, 217, 217, 217, 238, 238, 238, 238, 245, 245, 245, 245, 254, 254, 254, 254, 283, 283, 283, 283, 302, 302, 302, 302, 306, 306, 306, 306, 319, 319, 319, 319, 342, 342, 342, 342, 356, 356, 356, 356, 378, 378, 378, 378, 407, 407, 407, 407, 411, 411, 411, 411, 429, 429, 429, 429, 452, 452, 452, 452, 460, 460, 460, 460, 474, 474, 474, 474, 496, 496, 496, 496, 523, 523, 523, 523, 532, 532, 532, 532, 565, 565, 565, 565, 595, 595, 595, 595, 650, 650, 650, 650, 732, 732, 732, 732, 777, 777, 777, 777, 799, 799, 799, 799, 824, 824, 824, 824, 832, 832, 832, 832, 864, 864, 864, 864, 922, 922, 922, 922, 936, 936, 936, 936, 937, 937, 937, 937]}, "dispersion_cm-1": {"(ζ, 0, 0)": {"ζ = 0": [0, 0, 0, 42, 43, 54, 58, 65, 68, 70, 76, 76, 81, 84, 85, 86, 88, "…", 949, 956, 960, 962, 966], "ζ = 1/4*": [29, 36, 52, 57, 57, 57, 59, 66, 67, 70, 75, 76, 78, 82, 85, "…", 950, 951, 956, 963, 964], "ζ = 1/2": [50, 50, 51, 51, 60, 60, 64, 64, 70, 70, 75, 75, 84, 84, 88, 88, 100, 100, 103, 103, 106, 106, 111, 111, 112, 112, 123, 123, 126, 126, "…", 923, 923, 943, 943, 944, 944, 951, 951, 964, 964]}, "(0, ζ, 0)": {"ζ = 0": [0, 0, 0, 42, 43, 54, 58, 68, 70, 76, 76, 80, 84, 85, 86, 88, 92, "…", 942, 949, 956, 962, 966], "ζ = 1/4*": [25, 46, 59, 66, 72, 73, 76, 77, 77, 78, 85, 88, 91, 94, 98, 98, "…", 936, 943, 947, 949, 954], "ζ = 1/2": [41, 41, 71, 71, 75, 75, 78, 78, 84, 84, 93, 93, 99, 99, 102, 102, 104, 104, 107, 107, 118, 118, 120, 120, 122, 122, 125, 125, 128, 128, "…", 921, 921, 930, 930, 932, 932, 937, 937, 940, 940]}, "(0, 0, ζ)": {"ζ = 0": [0, 0, 0, 42, 43, 54, 58, 65, 68, 70, 76, 76, 80, 84, 85, 86, 88, "…", 946, 956, 962, 966, 969], "ζ = 1/4*": [14, 14, 24, 38, 38, 55, 60, 63, 64, 67, 76, 80, 80, 82, 84, "…", 946, 957, 960, 966, 969], "ζ = 1/2": [27, 27, 28, 28, 46, 46, 59, 59, 64, 64, 78, 78, 82, 82, 87, 87, 89, 89, 103, 103, 112, 112, 113, 113, 116, 116, 117, 117, 121, 121, "…", 924, 924, 936, 936, 944, 944, 958, 958, 968, 968]}}, "density_of_states": {"bin_width_cm-1": 50, "percent_of_modes": [1, 8, 11, 7, 7, 7, 7, 6, 6, 7, 6, 3, 3, 1, 2, 5, 5, 2, 6, 1]}, "mean_frequency_cm-1": 411, "mean_frequency_by_element_cm-1": {"K": 117, "Na": 144, "Al": 420, "As": 337, "O": 487}, "debye_temperature_of_the_mean_frequency_K": 788, "widest_gap_cm-1": 28, "branch_groups": [{"branches": 140, "range_cm-1": [0, 626], "kinetic_energy_percent": {"O": 54, "Al": 15, "As": 14}}, {"branches": 28, "range_cm-1": [633, 874], "kinetic_energy_percent": {"O": 80, "Al": 12}}, {"branches": 12, "range_cm-1": [902, 969], "kinetic_energy_percent": {"O": 84, "As": 15}}], "zero_point_energy_meV_per_atom": 76.4, "vibrational_free_energy_meV_per_atom": {"50 K": 76, "100 K": 74, "200 K": 65, "298 K": 49, "600 K": -33, "1000 K": -197}, "vibrational_entropy_J_per_K_mol_atoms": {"50 K": 1.5, "100 K": 5.1, "200 K": 12.4, "298 K": 18.8, "600 K": 33.1, "1000 K": 45.0}, "isochoric_heat_capacity_J_per_K_mol_atoms": {"50 K": 3.1, "100 K": 7.5, "200 K": 13.9, "298 K": 17.8, "600 K": 22.5, "1000 K": 24.0}, "isochoric_specific_heat_at_298_K_J_per_g_K": 0.65, "mean_on_site_force_constant_N_per_m": {"K": 38, "Na": 34, "Al": 331, "As": 818, "O": 289}, "rms_displacement_along_one_axis_at_298_K_Å": {"K": 0.141, "Na": 0.158, "Al": 0.076, "As": 0.074, "O": 0.106}, "rms_displacement_along_one_axis_at_0_K_Å": {"K": 0.065, "Na": 0.077, "Al": 0.045, "As": 0.035, "O": 0.059}, "rms_displacement_by_axis_at_298_K_Å": {"K": {"a": 0.129, "b": 0.169, "c": 0.119}, "Na": {"a": 0.171, "b": 0.174, "c": 0.123}, "Al": {"a": 0.067, "b": 0.065, "c": 0.092}, "As": {"a": 0.072, "b": 0.073, "c": 0.079}, "O": {"a": 0.093, "b": 0.116, "c": 0.106}}}, "structure": {"cell": {"a": 8.256, "b": 5.515, "c": 16.95}, "sites": [["K", "4c", 0.0497, 0.25, 0.231], ["Na", "4c", 0.0797, 0.25, 0.6337], ["Al", "4a", 0, 0, 0], ["Al", "4c", 0.2187, 0.25, 0.4399], ["As", "4c", 0.1908, 0.25, 0.8516], ["As", "4c", 0.3306, 0.25, 0.0591], ["O", "4c", 0.0146, 0.25, 0.4824], ["O", "4c", 0.0424, 0.25, 0.924], ["O", "4c", 0.0996, 0.25, 0.7656], ["O", "4c", 0.3345, 0.25, 0.1559], ["O", "4c", 0.4425, 0.25, 0.4359], ["O", "8d", 0.188, 0.5037, 0.3666], ["O", "8d", 0.2282, -0.0012, 0.0258]], "relaxed_in": "r²SCAN", "starting_structure": "a measured one from the Crystallography Open Database"}, "ground_state": {"method": "r²SCAN", "program": "dft", "energy_above_hull_meV_per_atom": 9, "magnetic_order": "none"}, "notes_on_the_results": {"notes": ["The zone's boundary is listed only where a wave doubles the cell. The softest mode there has 36% of its kinetic energy on O, 36% on As and 14% on Al, and moves the atoms mostly along b."]}, "run_times": {"this_property": ["r²SCAN single point, 236 runs: from 19 s (60 atoms, 32 k-points) to 4.8 min (120 atoms, 16 k-points) on 16 vCPUs, summing to 5.9 h.", "r²SCAN DFPT permittivity and Born charges with their ground state (60 atoms, 12 k-points, further k-points of its own for the field's response): 38 s on 16 vCPUs (AMD EPYC).", "phonopy, phonon spectrum and thermal properties from given force constants (60 atoms): 33 s on 4 vCPUs (Intel Xeon).", "phonopy, phonon density of states from given force constants (60 atoms): 4 s on 4 vCPUs (Intel Xeon).", "phonopy, phonon dispersion from given force constants (60 atoms): 4 s on 4 vCPUs (Intel Xeon).", "Together these used 94 vCPU-hours."]}}